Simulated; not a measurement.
{"formula": "RbK2LiH4", "space_group": "Cmcm", "property": "orbital make-up of the electronic states", "method": {"name": "r²SCAN, with Löwdin's projections of the states", "program": "our DFT code", "known_error": "In our tests on 61 crystals, our DFT code and VASP agreed within 0.05 eV on a centre and 1 point on a share nine times in ten, but another choice of orbitals often changes a share by 10 to 60% of itself, and typically moves a centre by 0.1 eV, or by 0.3 for an early metal's d and 0.7 for a metal's p."}, "notes": ["Our DFT code projects the states on free atoms' orbitals, made orthogonal by Löwdin's method, and our own script averages over energy, so counts and shares are approximate.", "A shell's centre is the mean energy of the middle 80% of its filled states, over all its element's atoms, and its marks are the means around their 10% and 90% points. Its count includes its share of the bonds, so a formally empty shell has one too.", "Energies are from the valence-band top, and states are counted down to −12 eV, or −17 for Rb 4p and K 3p. A shell may have gaps between its marks, so its centre is a mean and needn't be a level. Weight in a distant band can pull a mark far out, and the centre too.", "The shares of the highest filled and the lowest empty state are means over any states that are degenerate with them. Those within 0.3 eV can differ, since a flatter band nearby can outweigh that state.", "These states are calculated without spin–orbit coupling, which would split Rb 4p.", "The remaining notes are on the crystal's structure and ground state.", "The gap in r²SCAN is typically 20 to 30% too narrow, by our tests."], "caution": "Some of these results are doubtful; see the notes after them.", "values": {"filled_shells": {"Rb 4p": {"electrons_per_atom": 6.0, "centre_eV": -10.56, "lower_mark_eV": -10.8, "upper_mark_eV": -10.4}, "K 3p": {"electrons_per_atom": 6.0, "centre_eV": -12.73, "lower_mark_eV": -12.9, "upper_mark_eV": -12.6}, "H 1s": {"electrons_per_atom": 1.6, "centre_eV": -0.57, "lower_mark_eV": -1.4, "upper_mark_eV": -0.1}}, "shares_within_0.3_eV_of_the_valence_band_top_percent": {"H 1s": 89, "the rest": 11}, "shares_within_0.3_eV_of_the_conduction_band_bottom_percent": {"H 1s": 4, "the rest": 96}, "shares_of_the_highest_filled_state_percent": {"H 1s": 95, "the rest": 5}, "shares_of_the_lowest_empty_state_percent": {"the rest": 100}}, "structure": {"cell": {"a": 3.847, "b": 12.995, "c": 13.207}, "sites": [["Rb", "4c", 0, 0.0993, 0.25], ["K", "8f", 0, 0.3651, 0.0459], ["Li", "4c", 0, 0.819, 0.25], ["H", "4a", 0, 0, 0], ["H", "4c", 0, 0.3992, 0.25], ["H", "8f", 0, 0.2635, 0.6349]], "relaxed_in": "r²SCAN", "starting_structure": "a calculated one from the Alexandria database"}, "ground_state": {"method": "r²SCAN", "program": "our DFT code", "energy_above_hull_meV_per_atom": 35, "magnetic_order": "none"}, "notes_on_the_results": {"notes": ["The highest energy at which Rb 4p holds most of the states is −10.34 eV, and the next band begins 7.95 eV above that. The highest energy at which K 3p holds most of the states is −12.54 eV, and the next band begins 1.60 eV above that.", "The rest of the states lies in shells that aren't named, such as most elements' outer s, or in no orbital, as between the atoms. At the conduction-band bottom it is so large that the named shells are a poor description. Most metals' empty p shells aren't projected on, so their neighbours' counts and shares take in part of that weight."]}, "run_times": {"this_property": ["Our DFT code, r²SCAN single point with density of states (16 atoms, 147 k-points, 1,125-point k-mesh for the density of states): 34 s on 16 vCPUs (Intel Xeon)."]}}